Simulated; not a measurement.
{"formula": "ZrPd14Au", "space_group": "P4/mmm", "property": "Mössbauer parameters", "of": {"nucleus": "197Au"}, "method": {"name": "r²SCAN", "program": "dft", "known_error": "Those of linear gold(I) were 11 to 38% too small, and those of square-planar gold(III) up to 1.9 mm/s off, most of all where the measured one is near zero."}, "notes": ["Spin–orbit coupling is left out, which can move the gradients at and beside Au. In our tests it moved some heavy elements' by next to nothing, and Bi's in Bi₂Se₃ by over half."], "structure": {"cell": {"a": 5.593, "c": 7.856}, "sites": [["Zr", "1a", 0, 0, 0], ["Pd", "1b", 0, 0, 0.5], ["Pd", "1d", 0.5, 0.5, 0.5], ["Pd", "2e", 0, 0.5, 0.5], ["Pd", "2f", 0, 0.5, 0], ["Pd", "8r", 0.2479, 0.2479, 0.2506], ["Au", "1c", 0.5, 0.5, 0]], "relaxed_in": "r²SCAN", "starting_structure": "a calculated one from the Alexandria database"}, "values": {"sites": {"Au": {"isomer_shift_mm_per_s": null, "quadrupole_splitting_mm_per_s": 0.27, "Vzz_1e21_V_per_m2": 2.53, "asymmetry": 0, "Vzz_axis": "along c"}}}, "ground_state": {"method": "r²SCAN", "program": "dft", "energy_above_hull_meV_per_atom": 16, "magnetic_order": "none"}, "notes_on_the_results": {"notes": ["The parameters are for atoms at rest. Velocities are for the γ ray of 77.3 keV. The splitting has the sign of eQVzz, for the ground level's tabulated quadrupole moment Q of +547 mb (Stone, IAEA, INDC(NDS)-0833, 2021).", "At Au the isomer shift comes out as +1.07 mm/s.", "By Löwdin's projections in the DFT code, Au's d orbitals hold 9.69 electrons, and dxy + dx²−y² − (dxz + dyz)/2 − dz² is 0.00, with z along the axis of Vzz. These counts move charge from anions to cations, so they compare only between sites with like neighbours, and to about 0.03 electron. A positive imbalance makes Vzz more positive, but uneven p orbitals, which aren't counted, often outweigh it.", "The isomer shift is against a source in Pt, from the density at the nucleus by a straight line that is fitted to the measured shifts of 12 sites. It misses those by nearly a fifth of their range, so the shift isn't given as a value."]}, "run_times": {"this_property": ["r²SCAN single point with electric field gradients (16 atoms, 768 k-points): 3.0 min on 4 vCPUs (Intel Xeon).", "r²SCAN single point with electric field gradients on a coarser k-mesh as a check (16 atoms, 392 k-points): 48 s on 4 vCPUs (Intel Xeon).", "r²SCAN single point (16 atoms, 864 k-points): 20 s on 16 vCPUs (AMD EPYC).", "Together these used 21 vCPU-minutes."]}}